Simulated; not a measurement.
{"formula": "NiSi64", "space_group": "R-3m", "property": "effective masses", "method": {"name": "r²SCAN without spin–orbit coupling or phonons, as the bare bands' conductivity masses, averaged over each edge's carriers at 300 K", "program": "The DFT code and BoltzTraP2 26.3.1", "known_error": "We have no test on the edges of a gap that may lie between d levels, whose masses depend strongly on the functional."}, "notes": ["A carrier's mass is the harmonic mean over directions.", "The distance to the next band is the least at one k-point, among the states within 0.1 eV of the edge.", "The calculated cell is nearly 32 copies of a smaller one. That folds the bands, so the next band can be the same one, brought from another wavevector.", "The remaining notes are on the crystal's structure and ground state.", "In an intermetallic compound, boride, carbide or silicide of a transition metal, the gap in r²SCAN can be too wide as well as too narrow."], "caution": "Some of these results are doubtful; see the notes after them.", "structure": {"cell": {"a": 15.41, "c": 18.908}, "sites": [["Ni", "3a", 0, 0, 0], ["Si", "6c", 0, 0, 0.1865], ["Si", "6c", 0, 0, 0.3116], ["Si", "18h", 0.0832, 0.9168, 0.3539], ["Si", "18h", 0.0832, 0.9168, 0.4788], ["Si", "18h", 0.0839, 0.9161, 0.8535], ["Si", "18h", 0.0852, 0.9148, 0.978], ["Si", "18h", 0.1664, 0.8336, 0.6439], ["Si", "18h", 0.1665, 0.8335, 0.1473], ["Si", "36i", 0.0003, 0.2502, 0.687], ["Si", "36i", 0.0004, 0.2505, 0.8117]], "relaxed_in": "r²SCAN", "starting_structure": "a calculated one from the Open Quantum Materials Database"}, "values": {"electron_mass_mₑ": 0.39, "electron_masses_by_direction_mₑ": {"in the ab plane": 0.42, "along c": 0.34}, "electron_density_of_states_mass_mₑ": 1.4, "effective_density_of_conduction_states_at_300_K_per_cm3": 4.1e+19, "distance_to_the_next_conduction_band_eV": 0.05, "hole_mass_mₑ": 0.33, "hole_masses_by_direction_mₑ": {"in the ab plane": 0.25, "along c": 1.0}, "hole_density_of_states_mass_mₑ": 1.0, "effective_density_of_valence_states_at_300_K_per_cm3": 2.6e+19, "distance_to_the_next_valence_band_eV": 0.0}, "ground_state": {"method": "r²SCAN", "program": "dft", "energy_above_hull_meV_per_atom": 28, "magnetic_order": "none"}, "notes_on_the_results": {"notes": ["Two bands meet at the valence top, to within 5 meV.", "The gap of these bands, 0.53 eV, is well under HSE06's with spin–orbit coupling, 0.89, but HSE06 can overstate the gaps of such compounds, so either may be the nearer."]}, "run_times": {"this_property": ["r²SCAN single point with band energies, 6 runs (65 atoms, 3×3×3 k-mesh): from 19 s (bands at 12 k-points) to 2.2 min (bands at 320 k-points) on 16 vCPUs (AMD EPYC), summing to 9.2 min.", "BoltzTraP2, band interpolation and Boltzmann transport (65 atoms, 10 bands, 562 irreducible k-points): 7 s on 4 vCPUs (AMD EPYC).", "Together these used 2.5 vCPU-hours."]}}